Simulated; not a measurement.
{"series": "dissociative adsorption, as the face changes (reaction: Si₂H₆(g) → Si₂H₅* + H*; crystal: Si; cover of the other sites: H; site's atoms: Si and Ge)", "what_changes": "the face", "about": "These values are gathered from the members' own records, and the series may have further members that aren't given here. A pair of members is compared in the methods that have both. The methods disagree on it if two put it in opposite orders, each by more than any stated margin, and it's otherwise too close to tell if one is within that margin. Signs are counted likewise. A percentage is null where the mean size is within the margin. Agreement between methods doesn't show that they're right.", "quantities": [{"quantity": "the barrier from the lowest earlier minimum on the surface to the saddle, in eV", "methods_and_checks": [{"for": ["(001)-2×1 with rebonded SB steps, at two neighbouring rebonded atoms at a step's foot (bare Si and bare Ge)"], "about": "Plane-wave PAW DFT on slabs in the DFT code, with no zero-point terms. A learned potential proposed the structures, r²SCAN+rVV10 converged them, and any other method is a single point on those. This sort of step missed our check against measurements. Against 3 measured activation energies of hydrides' and HCl's sticking on Si(001) and Ge(001), with zero-point terms added and the lowest of our mechanisms for each, r²SCAN+rVV10 was off by 0.33 eV on average (98% of their mean size), and too low in each. On the same structures the error was 0.26 eV (77%) in HSE06-D3(BJ), 0.21 eV (62%) in rev-vdW-DF2, 0.19 eV (57%) in RPBE. An apparent activation energy of sticking is only a rough measure of the saddle's energy from the gas. RPBE has no dispersion term, so can put a state that dispersion binds, as it does a large adsorbed molecule, far too high. The methods' agreement is therefore also counted without it."}, {"for": ["(001)-2×1, at the two atoms of one dimer (bare Si and bare Ge)", "(110), at two bonded surface atoms (bare Si and bare Ge)"], "about": "Plane-wave PAW DFT on slabs in the DFT code, with no zero-point terms. A learned potential proposed the structures, r²SCAN+rVV10 converged them, and any other method is a single point on those. This sort of step missed our check against measurements. Against 3 measured activation energies of hydrides' and HCl's sticking on Si(001) and Ge(001), with zero-point terms added and the lowest of our mechanisms for each, r²SCAN+rVV10 was off by 0.33 eV on average (98% of their mean size), and too low in each. On the same structures the error was 0.26 eV (77%) in HSE06-D3(BJ), 0.21 eV (62%) in rev-vdW-DF2, 0.19 eV (57%) in RPBE. An apparent activation energy of sticking is only a rough measure of the saddle's energy from the gas. RPBE has no dispersion term, so can put a state that dispersion binds, as it does a large adsorbed molecule, far too high. The methods' agreement is therefore also counted without it. A value “on a cluster” is a hybrid's on the slab, corrected to the named method on a cluster that is cut from it, and so isn't independent of that hybrid's."}], "members": [{"member": "(001)-2×1 with rebonded SB steps, at two neighbouring rebonded atoms at a step's foot (bare Si and bare Ge)", "r²SCAN+rVV10": 0.08, "HSE06-D3(BJ)": 0.14, "rev-vdW-DF2": 0.1, "RPBE": -0.04}, {"member": "(001)-2×1, at the two atoms of one dimer (bare Si and bare Ge)", "r²SCAN+rVV10": 0.22, "CCSD(T) on a cluster": 0.34, "HSE06-D3(BJ)": 0.27, "rev-vdW-DF2": 0.29, "RPBE": 0.26, "ωB97M-V": 0.39}, {"member": "(110), at two bonded surface atoms (bare Si and bare Ge)", "r²SCAN+rVV10": 0.35, "CCSD(T) on a cluster": 0.45, "HSE06-D3(BJ)": 0.37, "rev-vdW-DF2": 0.43, "RPBE": 0.39, "ωB97M-V on a cluster": 0.49}], "agreement": {"margin": 0.03, "all methods but RPBE and CCSD(T) on a cluster and ωB97M-V on a cluster": {"on_each_member's_sign": {"agree": 3, "disagree": 0}, "on_each_pair's_order": {"agree": 3, "disagree": 0}}, "all methods": {"on_each_member's_sign": {"agree": 2, "disagree": 1}, "on_each_pair's_order": {"agree": 3, "disagree": 0}}, "HSE06-D3(BJ) against r²SCAN+rVV10": {"on_each_member's_sign": {"agree": 3, "disagree": 0}, "on_each_pair's_order": {"agree": 3, "disagree": 0}, "mean_difference": 0.0433, "mean_absolute_difference_as_percent_of_the_mean_size": 20.0, "mean_absolute_difference_in_changes_between_members_as_percent_of_their_mean_size": 14.8}, "rev-vdW-DF2 against r²SCAN+rVV10": {"on_each_member's_sign": {"agree": 3, "disagree": 0}, "on_each_pair's_order": {"agree": 3, "disagree": 0}, "mean_difference": 0.0567, "mean_absolute_difference_as_percent_of_the_mean_size": 26.2, "mean_absolute_difference_in_changes_between_members_as_percent_of_their_mean_size": 22.2}, "RPBE against r²SCAN+rVV10": {"on_each_member's_sign": {"agree": 2, "disagree": 1}, "on_each_pair's_order": {"agree": 3, "disagree": 0}, "mean_difference": -0.0133, "mean_absolute_difference_as_percent_of_the_mean_size": 30.8, "mean_absolute_difference_in_changes_between_members_as_percent_of_their_mean_size": 59.3}, "CCSD(T) on a cluster against r²SCAN+rVV10": {"on_each_member's_sign": {"agree": 2, "disagree": 0}, "on_each_pair's_order": {"agree": 1, "disagree": 0}, "mean_difference": 0.11, "mean_absolute_difference_as_percent_of_the_mean_size": 38.6, "mean_absolute_difference_in_changes_between_members_as_percent_of_their_mean_size": 15.4}}}, {"quantity": "the largest rise on the whole way from the reactants to the products, any desorption included, in eV", "methods_and_checks": [{"for": ["(001)-2×1 with rebonded SB steps, at two neighbouring rebonded atoms at a step's foot (bare Si and bare Ge)"], "about": "Plane-wave PAW DFT on slabs in the DFT code, with no zero-point terms. A learned potential proposed the structures, r²SCAN+rVV10 converged them, and any other method is a single point on those. This sort of step missed our check against measurements. Against 3 measured activation energies of hydrides' and HCl's sticking on Si(001) and Ge(001), with zero-point terms added and the lowest of our mechanisms for each, r²SCAN+rVV10 was off by 0.33 eV on average (98% of their mean size), and too low in each. On the same structures the error was 0.26 eV (77%) in HSE06-D3(BJ), 0.21 eV (62%) in rev-vdW-DF2, 0.19 eV (57%) in RPBE. An apparent activation energy of sticking is only a rough measure of the saddle's energy from the gas. RPBE has no dispersion term, so can put a state that dispersion binds, as it does a large adsorbed molecule, far too high. The methods' agreement is therefore also counted without it."}, {"for": ["(001)-2×1, at the two atoms of one dimer (bare Si and bare Ge)", "(110), at two bonded surface atoms (bare Si and bare Ge)"], "about": "Plane-wave PAW DFT on slabs in the DFT code, with no zero-point terms. A learned potential proposed the structures, r²SCAN+rVV10 converged them, and any other method is a single point on those. This sort of step missed our check against measurements. Against 3 measured activation energies of hydrides' and HCl's sticking on Si(001) and Ge(001), with zero-point terms added and the lowest of our mechanisms for each, r²SCAN+rVV10 was off by 0.33 eV on average (98% of their mean size), and too low in each. On the same structures the error was 0.26 eV (77%) in HSE06-D3(BJ), 0.21 eV (62%) in rev-vdW-DF2, 0.19 eV (57%) in RPBE. An apparent activation energy of sticking is only a rough measure of the saddle's energy from the gas. RPBE has no dispersion term, so can put a state that dispersion binds, as it does a large adsorbed molecule, far too high. The methods' agreement is therefore also counted without it. A value “on a cluster” is a hybrid's on the slab, corrected to the named method on a cluster that is cut from it, and so isn't independent of that hybrid's."}], "members": [{"member": "(001)-2×1 with rebonded SB steps, at two neighbouring rebonded atoms at a step's foot (bare Si and bare Ge)", "r²SCAN+rVV10": 0.08, "HSE06-D3(BJ)": 0.14, "rev-vdW-DF2": 0.1, "RPBE": 0.01}, {"member": "(001)-2×1, at the two atoms of one dimer (bare Si and bare Ge)", "r²SCAN+rVV10": 0.22, "CCSD(T) on a cluster": 0.34, "HSE06-D3(BJ)": 0.27, "rev-vdW-DF2": 0.29, "RPBE": 0.39, "ωB97M-V": 0.39}, {"member": "(110), at two bonded surface atoms (bare Si and bare Ge)", "r²SCAN+rVV10": 0.35, "CCSD(T) on a cluster": 0.45, "HSE06-D3(BJ)": 0.37, "rev-vdW-DF2": 0.43, "RPBE": 0.62, "ωB97M-V on a cluster": 0.49}], "agreement": {"margin": 0.03, "all methods but RPBE and CCSD(T) on a cluster and ωB97M-V on a cluster": {"on_each_member's_sign": {"agree": 3, "disagree": 0}, "on_each_pair's_order": {"agree": 3, "disagree": 0}}, "all methods": {"on_each_member's_sign": {"agree": 2, "disagree": 0, "too_close_to_tell": 1}, "on_each_pair's_order": {"agree": 3, "disagree": 0}}, "HSE06-D3(BJ) against r²SCAN+rVV10": {"on_each_member's_sign": {"agree": 3, "disagree": 0}, "on_each_pair's_order": {"agree": 3, "disagree": 0}, "mean_difference": 0.0433, "mean_absolute_difference_as_percent_of_the_mean_size": 20.0, "mean_absolute_difference_in_changes_between_members_as_percent_of_their_mean_size": 14.8}, "rev-vdW-DF2 against r²SCAN+rVV10": {"on_each_member's_sign": {"agree": 3, "disagree": 0}, "on_each_pair's_order": {"agree": 3, "disagree": 0}, "mean_difference": 0.0567, "mean_absolute_difference_as_percent_of_the_mean_size": 26.2, "mean_absolute_difference_in_changes_between_members_as_percent_of_their_mean_size": 22.2}, "RPBE against r²SCAN+rVV10": {"on_each_member's_sign": {"agree": 2, "disagree": 0, "too_close_to_tell": 1}, "on_each_pair's_order": {"agree": 3, "disagree": 0}, "mean_difference": 0.123, "mean_absolute_difference_as_percent_of_the_mean_size": 78.5, "mean_absolute_difference_in_changes_between_members_as_percent_of_their_mean_size": 125.9}, "CCSD(T) on a cluster against r²SCAN+rVV10": {"on_each_member's_sign": {"agree": 2, "disagree": 0}, "on_each_pair's_order": {"agree": 1, "disagree": 0}, "mean_difference": 0.11, "mean_absolute_difference_as_percent_of_the_mean_size": 38.6, "mean_absolute_difference_in_changes_between_members_as_percent_of_their_mean_size": 15.4}}}, {"quantity": "the saddle's energy from the gas, in eV", "methods_and_checks": [{"for": ["(001)-2×1 with rebonded SB steps, at two neighbouring rebonded atoms at a step's foot (bare Si and bare Ge)"], "about": "Plane-wave PAW DFT on slabs in the DFT code, with no zero-point terms. A learned potential proposed the structures, r²SCAN+rVV10 converged them, and any other method is a single point on those. This sort of step missed our check against measurements. Against 3 measured activation energies of hydrides' and HCl's sticking on Si(001) and Ge(001), with zero-point terms added and the lowest of our mechanisms for each, r²SCAN+rVV10 was off by 0.33 eV on average (98% of their mean size), and too low in each. On the same structures the error was 0.26 eV (77%) in HSE06-D3(BJ), 0.21 eV (62%) in rev-vdW-DF2, 0.19 eV (57%) in RPBE. An apparent activation energy of sticking is only a rough measure of the saddle's energy from the gas. RPBE has no dispersion term, so can put a state that dispersion binds, as it does a large adsorbed molecule, far too high. The methods' agreement is therefore also counted without it."}, {"for": ["(001)-2×1, at the two atoms of one dimer (bare Si and bare Ge)", "(110), at two bonded surface atoms (bare Si and bare Ge)"], "about": "Plane-wave PAW DFT on slabs in the DFT code, with no zero-point terms. A learned potential proposed the structures, r²SCAN+rVV10 converged them, and any other method is a single point on those. This sort of step missed our check against measurements. Against 3 measured activation energies of hydrides' and HCl's sticking on Si(001) and Ge(001), with zero-point terms added and the lowest of our mechanisms for each, r²SCAN+rVV10 was off by 0.33 eV on average (98% of their mean size), and too low in each. On the same structures the error was 0.26 eV (77%) in HSE06-D3(BJ), 0.21 eV (62%) in rev-vdW-DF2, 0.19 eV (57%) in RPBE. An apparent activation energy of sticking is only a rough measure of the saddle's energy from the gas. RPBE has no dispersion term, so can put a state that dispersion binds, as it does a large adsorbed molecule, far too high. The methods' agreement is therefore also counted without it. A value “on a cluster” is a hybrid's on the slab, corrected to the named method on a cluster that is cut from it, and so isn't independent of that hybrid's."}], "members": [{"member": "(001)-2×1 with rebonded SB steps, at two neighbouring rebonded atoms at a step's foot (bare Si and bare Ge)", "r²SCAN+rVV10": -0.44, "HSE06-D3(BJ)": -0.59, "rev-vdW-DF2": -0.61, "RPBE": -0.03}, {"member": "(001)-2×1, at the two atoms of one dimer (bare Si and bare Ge)", "r²SCAN+rVV10": -0.28, "CCSD(T) on a cluster": -0.2, "HSE06-D3(BJ)": -0.4, "rev-vdW-DF2": -0.16, "RPBE": 0.39, "ωB97M-V": -0.24}, {"member": "(110), at two bonded surface atoms (bare Si and bare Ge)", "r²SCAN+rVV10": -0.12, "CCSD(T) on a cluster": -0.02, "HSE06-D3(BJ)": -0.24, "rev-vdW-DF2": 0.0, "RPBE": 0.62, "ωB97M-V on a cluster": -0.05}], "agreement": {"margin": 0.03, "all methods but RPBE and CCSD(T) on a cluster and ωB97M-V on a cluster": {"on_each_member's_sign": {"agree": 2, "disagree": 0, "too_close_to_tell": 1}, "on_each_pair's_order": {"agree": 3, "disagree": 0}}, "all methods": {"on_each_member's_sign": {"agree": 0, "disagree": 2, "too_close_to_tell": 1}, "on_each_pair's_order": {"agree": 3, "disagree": 0}}, "HSE06-D3(BJ) against r²SCAN+rVV10": {"on_each_member's_sign": {"agree": 3, "disagree": 0}, "on_each_pair's_order": {"agree": 3, "disagree": 0}, "mean_difference": -0.13, "mean_absolute_difference_as_percent_of_the_mean_size": 46.4, "mean_absolute_difference_in_changes_between_members_as_percent_of_their_mean_size": 9.4}, "rev-vdW-DF2 against r²SCAN+rVV10": {"on_each_member's_sign": {"agree": 2, "disagree": 0, "too_close_to_tell": 1}, "on_each_pair's_order": {"agree": 3, "disagree": 0}, "mean_difference": 0.0233, "mean_absolute_difference_as_percent_of_the_mean_size": 48.8, "mean_absolute_difference_in_changes_between_members_as_percent_of_their_mean_size": 90.6}, "RPBE against r²SCAN+rVV10": {"on_each_member's_sign": {"agree": 0, "disagree": 2, "too_close_to_tell": 1}, "on_each_pair's_order": {"agree": 3, "disagree": 0}, "mean_difference": 0.607, "mean_absolute_difference_as_percent_of_the_mean_size": 216.7, "mean_absolute_difference_in_changes_between_members_as_percent_of_their_mean_size": 103.1}, "CCSD(T) on a cluster against r²SCAN+rVV10": {"on_each_member's_sign": {"agree": 1, "disagree": 0, "too_close_to_tell": 1}, "on_each_pair's_order": {"agree": 1, "disagree": 0}, "mean_difference": 0.09, "mean_absolute_difference_as_percent_of_the_mean_size": 45.0, "mean_absolute_difference_in_changes_between_members_as_percent_of_their_mean_size": 12.5}}}, {"quantity": "the adsorption energy, in eV", "methods_and_checks": [{"for": ["(001)-2×1 with rebonded SB steps, at two neighbouring rebonded atoms at a step's foot (bare Si and bare Ge)"], "about": "Plane-wave PAW DFT on slabs in the DFT code, with no zero-point terms. A learned potential proposed the structures, r²SCAN+rVV10 converged them, and any other method is a single point on those. This sort of step missed our check against measurements. Against 3 measured activation energies of hydrides' and HCl's sticking on Si(001) and Ge(001), with zero-point terms added and the lowest of our mechanisms for each, r²SCAN+rVV10 was off by 0.33 eV on average (98% of their mean size), and too low in each. On the same structures the error was 0.26 eV (77%) in HSE06-D3(BJ), 0.21 eV (62%) in rev-vdW-DF2, 0.19 eV (57%) in RPBE. An apparent activation energy of sticking is only a rough measure of the saddle's energy from the gas. RPBE has no dispersion term, so can put a state that dispersion binds, as it does a large adsorbed molecule, far too high. The methods' agreement is therefore also counted without it."}, {"for": ["(001)-2×1, at the two atoms of one dimer (bare Si and bare Ge)", "(110), at two bonded surface atoms (bare Si and bare Ge)"], "about": "Plane-wave PAW DFT on slabs in the DFT code, with no zero-point terms. A learned potential proposed the structures, r²SCAN+rVV10 converged them, and any other method is a single point on those. This sort of step missed our check against measurements. Against 3 measured activation energies of hydrides' and HCl's sticking on Si(001) and Ge(001), with zero-point terms added and the lowest of our mechanisms for each, r²SCAN+rVV10 was off by 0.33 eV on average (98% of their mean size), and too low in each. On the same structures the error was 0.26 eV (77%) in HSE06-D3(BJ), 0.21 eV (62%) in rev-vdW-DF2, 0.19 eV (57%) in RPBE. An apparent activation energy of sticking is only a rough measure of the saddle's energy from the gas. RPBE has no dispersion term, so can put a state that dispersion binds, as it does a large adsorbed molecule, far too high. The methods' agreement is therefore also counted without it. A value “on a cluster” is a hybrid's on the slab, corrected to the named method on a cluster that is cut from it, and so isn't independent of that hybrid's."}], "members": [{"member": "(001)-2×1 with rebonded SB steps, at two neighbouring rebonded atoms at a step's foot (bare Si and bare Ge)", "r²SCAN+rVV10": -0.53, "HSE06-D3(BJ)": -0.73, "rev-vdW-DF2": -0.71, "RPBE": 0.01}, {"member": "(001)-2×1, at the two atoms of one dimer (bare Si and bare Ge)", "r²SCAN+rVV10": -0.51, "CCSD(T) on a cluster": -0.54, "HSE06-D3(BJ)": -0.67, "rev-vdW-DF2": -0.46, "RPBE": 0.13, "ωB97M-V": -0.62}, {"member": "(110), at two bonded surface atoms (bare Si and bare Ge)", "r²SCAN+rVV10": -0.47, "CCSD(T) on a cluster": -0.47, "HSE06-D3(BJ)": -0.61, "rev-vdW-DF2": -0.43, "RPBE": 0.23, "ωB97M-V on a cluster": -0.54}], "agreement": {"margin": 0.03, "all methods but RPBE and CCSD(T) on a cluster and ωB97M-V on a cluster": {"on_each_member's_sign": {"agree": 3, "disagree": 0}, "on_each_pair's_order": {"agree": 1, "disagree": 0, "too_close_to_tell": 2}}, "all methods": {"on_each_member's_sign": {"agree": 0, "disagree": 2, "too_close_to_tell": 1}, "on_each_pair's_order": {"agree": 1, "disagree": 0, "too_close_to_tell": 2}}, "HSE06-D3(BJ) against r²SCAN+rVV10": {"on_each_member's_sign": {"agree": 3, "disagree": 0}, "on_each_pair's_order": {"agree": 2, "disagree": 0, "too_close_to_tell": 1}, "mean_difference": -0.167, "mean_absolute_difference_as_percent_of_the_mean_size": 33.1, "mean_absolute_difference_in_changes_between_members_as_percent_of_their_mean_size": 100.0}, "rev-vdW-DF2 against r²SCAN+rVV10": {"on_each_member's_sign": {"agree": 3, "disagree": 0}, "on_each_pair's_order": {"agree": 1, "disagree": 0, "too_close_to_tell": 2}, "mean_difference": -0.03, "mean_absolute_difference_as_percent_of_the_mean_size": 17.9, "mean_absolute_difference_in_changes_between_members_as_percent_of_their_mean_size": 383.3}, "RPBE against r²SCAN+rVV10": {"on_each_member's_sign": {"agree": 0, "disagree": 2, "too_close_to_tell": 1}, "on_each_pair's_order": {"agree": 2, "disagree": 0, "too_close_to_tell": 1}, "mean_difference": 0.627, "mean_absolute_difference_as_percent_of_the_mean_size": 124.5, "mean_absolute_difference_in_changes_between_members_as_percent_of_their_mean_size": 266.7}, "CCSD(T) on a cluster against r²SCAN+rVV10": {"on_each_member's_sign": {"agree": 2, "disagree": 0}, "on_each_pair's_order": {"agree": 1, "disagree": 0}, "mean_difference": -0.015, "mean_absolute_difference_as_percent_of_the_mean_size": 3.1, "mean_absolute_difference_in_changes_between_members_as_percent_of_their_mean_size": 75.0}}}, {"quantity": "the reaction energy, in eV", "methods_and_checks": [{"for": ["(001)-2×1 with rebonded SB steps, at two neighbouring rebonded atoms at a step's foot (bare Si and bare Ge)"], "about": "Plane-wave PAW DFT on slabs in the DFT code, with no zero-point terms. A learned potential proposed the structures, r²SCAN+rVV10 converged them, and any other method is a single point on those. This sort of step missed our check against measurements. Against 3 measured activation energies of hydrides' and HCl's sticking on Si(001) and Ge(001), with zero-point terms added and the lowest of our mechanisms for each, r²SCAN+rVV10 was off by 0.33 eV on average (98% of their mean size), and too low in each. On the same structures the error was 0.26 eV (77%) in HSE06-D3(BJ), 0.21 eV (62%) in rev-vdW-DF2, 0.19 eV (57%) in RPBE. An apparent activation energy of sticking is only a rough measure of the saddle's energy from the gas. RPBE has no dispersion term, so can put a state that dispersion binds, as it does a large adsorbed molecule, far too high. The methods' agreement is therefore also counted without it."}, {"for": ["(001)-2×1, at the two atoms of one dimer (bare Si and bare Ge)", "(110), at two bonded surface atoms (bare Si and bare Ge)"], "about": "Plane-wave PAW DFT on slabs in the DFT code, with no zero-point terms. A learned potential proposed the structures, r²SCAN+rVV10 converged them, and any other method is a single point on those. This sort of step missed our check against measurements. Against 3 measured activation energies of hydrides' and HCl's sticking on Si(001) and Ge(001), with zero-point terms added and the lowest of our mechanisms for each, r²SCAN+rVV10 was off by 0.33 eV on average (98% of their mean size), and too low in each. On the same structures the error was 0.26 eV (77%) in HSE06-D3(BJ), 0.21 eV (62%) in rev-vdW-DF2, 0.19 eV (57%) in RPBE. An apparent activation energy of sticking is only a rough measure of the saddle's energy from the gas. RPBE has no dispersion term, so can put a state that dispersion binds, as it does a large adsorbed molecule, far too high. The methods' agreement is therefore also counted without it. A value “on a cluster” is a hybrid's on the slab, corrected to the named method on a cluster that is cut from it, and so isn't independent of that hybrid's."}], "members": [{"member": "(001)-2×1 with rebonded SB steps, at two neighbouring rebonded atoms at a step's foot (bare Si and bare Ge)", "r²SCAN+rVV10": -2.44, "HSE06-D3(BJ)": -2.64, "rev-vdW-DF2": -2.37, "RPBE": -1.71}, {"member": "(001)-2×1, at the two atoms of one dimer (bare Si and bare Ge)", "r²SCAN+rVV10": -2.28, "CCSD(T) on a cluster": -2.43, "HSE06-D3(BJ)": -2.45, "rev-vdW-DF2": -2.01, "RPBE": -1.34, "ωB97M-V": -2.44}, {"member": "(110), at two bonded surface atoms (bare Si and bare Ge)", "r²SCAN+rVV10": -2.21, "HSE06-D3(BJ)": -2.37, "rev-vdW-DF2": -1.92, "RPBE": -1.29}], "agreement": {"margin": 0.03, "all methods but RPBE and CCSD(T) on a cluster": {"on_each_member's_sign": {"agree": 3, "disagree": 0}, "on_each_pair's_order": {"agree": 3, "disagree": 0}}, "all methods": {"on_each_member's_sign": {"agree": 3, "disagree": 0}, "on_each_pair's_order": {"agree": 3, "disagree": 0}}, "HSE06-D3(BJ) against r²SCAN+rVV10": {"on_each_member's_sign": {"agree": 3, "disagree": 0}, "on_each_pair's_order": {"agree": 3, "disagree": 0}, "mean_difference": -0.177, "mean_absolute_difference_as_percent_of_the_mean_size": 7.6, "mean_absolute_difference_in_changes_between_members_as_percent_of_their_mean_size": 17.4}, "rev-vdW-DF2 against r²SCAN+rVV10": {"on_each_member's_sign": {"agree": 3, "disagree": 0}, "on_each_pair's_order": {"agree": 3, "disagree": 0}, "mean_difference": 0.21, "mean_absolute_difference_as_percent_of_the_mean_size": 9.1, "mean_absolute_difference_in_changes_between_members_as_percent_of_their_mean_size": 95.7}, "RPBE against r²SCAN+rVV10": {"on_each_member's_sign": {"agree": 3, "disagree": 0}, "on_each_pair's_order": {"agree": 3, "disagree": 0}, "mean_difference": 0.863, "mean_absolute_difference_as_percent_of_the_mean_size": 37.4, "mean_absolute_difference_in_changes_between_members_as_percent_of_their_mean_size": 91.3}}}]}